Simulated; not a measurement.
{"formula": "Sr2NpO5(OH)", "space_group": "P1", "property": "spin–orbit splittings at the band edges", "method": {"name": "r²SCAN with spin–orbit coupling", "program": "dft", "known_error": "In our tests on 11 semiconductors with no atom heavier than tellurium, r²SCAN's split-off energies were typically 5% under the measured ones (in Carrier and Wei, arXiv:cond-mat/0403409), while its gaps are usually too narrow, and its spin splittings have had only one test against measurement (Sakano et al., arXiv:1205.3005)."}, "notes": ["The bands, and so the gap, were made self-consistent with spin–orbit coupling, with no atom moved.", "Coordinates of k are in the reciprocal axes of the conventional cell.", "The remaining notes are on the crystal's structure and ground state.", "Where empty 5f levels set the gap, that in r²SCAN can be far narrower than a hybrid functional's, and we haven't tested it against measurement.", "With spin–orbit coupling a gap in r²SCAN is usually too narrow, so it needn't be nearer the real one than the gap without."], "caution": "Some of these results are doubtful; see the notes after them.", "structure": {"cell": {"a": 4.736, "b": 6.139, "c": 6.278, "alpha": 106.01, "beta": 106.05, "gamma": 112}, "sites": [["Sr", "1a", 0, 0, 0], ["Sr", "1a", 0.1212, 0.4147, 0.6512], ["Np", "1a", 0.5611, 0.6912, 0.3125], ["O", "1a", 0.015, 0.9482, 0.3873], ["O", "1a", 0.1232, 0.4652, 0.2736], ["O", "1a", 0.4119, 0.8122, 0.0564], ["O", "1a", 0.4512, 0.3837, 0.0179], ["O", "1a", 0.6436, 0.0335, 0.633], ["O", "1a", 0.7257, 0.6002, 0.5895], ["H", "1a", 0.4255, 0.0278, 0.5912]], "relaxed_in": "r²SCAN", "starting_structure": "a calculated one from the Alexandria database"}, "values": {"r²SCAN_gap_without_the_coupling_eV": 1.45, "r²SCAN_gap_with_the_coupling_eV": 1.11, "valence_top_at": "near k = (0.22, 0.42, −0.26)", "conduction_bottom_at": "near k = (0.38, −0.5, 0.08)", "valence_spin_splitting_meV": 160, "conduction_spin_splitting_meV": 33, "conduction_spin_splitting_coefficient_α_eV_Å": 0.1}, "ground_state": {"method": "r²SCAN", "program": "dft", "energy_above_hull_meV_per_atom": 76, "magnetic_order": "none"}, "notes_on_the_results": {"notes": ["r²SCAN's gap with the coupling, 1.11 eV, is well under HSE06's with spin–orbit coupling, 2.73, which can make the spin splittings many times too large.", "Without the coupling, the conduction edge at the zone-boundary point k = (0.5, −0.5, 0) has three levels within 1.00 eV. With it, the second pair of levels there lies 908 meV higher than the first, and the third 1.24 eV higher. The closest fit to one threefold level has a split-off energy of 658 meV. That doesn't count as a value, since they may be unrelated f levels of Np.", "Without the coupling, the valence edge isn't a threefold level that lies clear of the other bands, so it gets no split-off energy.", "Spins at the valence edge: the band's two branches lie 155 meV apart, with their spins roughly along [3 −2 −1]. The edge is a valley away from the k-points at which time reversal makes them meet, so it has no linear coefficient. Of such points the band comes nearest to the edge at the zone-boundary point k = (0, 0.5, 0), 70 meV lower, near which its branches part by 2αk, with α of 0.37 eV Å roughly along [1 0 −3] and 0.06 across it.", "Spins at the conduction edge: the band's two branches lie 33 meV apart. The edge lies 0.179 Å⁻¹ from the zone-boundary point k = (0.5, −0.5, 0), where time reversal makes them meet, and 9.6 meV lower than the band there. Near that point they part by 2αk, with a linear coefficient α of 0.10 eV Å roughly along [3 1 0] and next to nothing across it. The spins keep mostly to one axis, roughly along [3 2 1]. Their component along it makes up 98% of their squared length, with each direction of k weighted by its splitting squared. Rashba's pattern makes up 14% of the spins' squared length, with the same weights."]}, "run_times": {"this_property": ["r²SCAN+SOC single point with band energies (10 atoms, 72 k-points, with a search for the band edges over many further k-points): 2.4 min on 16 vCPUs (Intel Xeon)."]}}